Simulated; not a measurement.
{"formula": "Pd", "space_group": "Fm-3m", "property": "Bader charges", "method": {"name": "r²SCAN, with Bader's analysis of the density", "program": "our DFT code", "known_error": "In our tests on over 100 crystals, our DFT code's and VASP's mean charges of an element differed by 0.01 e in the median, and by about 0.3 e at most, in perchlorates, where our DFT code's match a calculation with all the electrons."}, "notes": ["A Bader charge is not an oxidation state: in a salt it's usually smaller, and in an alloy it also counts how the atoms share the space.", "Our own script averages the atoms' charges, and gives any maximum of the density on a bond between two like atoms of a non-metal or metalloid to those atoms.", "Electrons between the atoms, as in an electride, count as an atom's unless the density has a maximum there."], "caution": "The crystal's structure or ground state is in some doubt; see the notes after the results.", "values": {"mean_charges_e": {"Pd": 0.0}, "mean_basin_volumes_Å3": {"Pd": 15.0}}, "structure": {"cell": {"a": 3.912}, "sites": [["Pd", "4a", 0, 0, 0]], "relaxed_in": "r²SCAN", "starting_structure": "a measured one from the Crystallography Open Database"}, "ground_state": {"method": "r²SCAN", "program": "our DFT code", "energy_above_hull_meV_per_atom": 0, "magnetic_order": "ferromagnetic"}, "notes_on_the_results": {"notes": ["The remaining notes are on the crystal's structure and ground state.", "Learned potentials relaxed some other structures of this formula and put them higher, and DFT didn't calculate them, so one may still be lower.", "DFT often gives a metal weak moments that the real one lacks, so this one's may not be real."]}, "run_times": {"this_property": ["Our DFT code, r²SCAN single point with Bader charges (1 atom, 24×24×24 k-mesh, spin-polarised): 7 s on 4 vCPUs (AMD EPYC)."]}}